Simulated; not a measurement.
{"formula": "Pt2Al3", "space_group": "P-3m1", "property": "core-level binding energy in X-ray photoemission", "of": {"line": "Pt 4f7/2"}, "method": {"name": "HSE06 without the valence electrons' spin–orbit coupling, with a core electron lifted to the Fermi level on one atom in a supercell of 40 atoms, and the valence electrons relaxed (ΔSCF)", "program": "dft", "known_error": "In our tests without moments, this calculation in HSE06 put 15 measured lines of elements past Ti too low by 0.4 to 2.8 eV, so only differences between one element's crystals should be set against measurements."}, "notes": ["The energies are the calculation's own, with no measured line to set their scale. In the supercell, the DFT code's search for a lower state of the electrons was off. Satellites, vibrations and surfaces are left out."], "caution": "The crystal's structure or ground state is in some doubt; see the notes after the results.", "values": {"binding_energy_from_the_fermi_level_eV": 71.46, "counted_from": "the Fermi level"}, "structure": {"cell": {"a": 4.211, "c": 5.189}, "sites": [["Pt", "2d", "1/3", "2/3", 0.1662], ["Al", "1a", 0, 0, 0], ["Al", "2d", "1/3", "2/3", 0.647]], "relaxed_in": "r²SCAN", "starting_structure": "a calculated one from the Materials Project"}, "ground_state": {"method": "r²SCAN", "program": "dft", "energy_above_hull_meV_per_atom": 0, "magnetic_order": "none"}, "notes_on_the_results": {"notes": ["The same calculation in plain r²SCAN gives 72.59 eV. Part of that difference is the core's own, and alike in all of the element's crystals.", "The remaining notes are on the crystal's structure and ground state.", "Learned potentials relaxed some other structures of this formula and put them higher, and DFT didn't calculate them, so one may still be lower."]}, "run_times": {"this_property": ["HSE06 single point (5 atoms, 288 k-points): 21 s on 16 vCPUs (AMD EPYC).", "HSE06 ΔSCF core-level binding energy from a ground state and a spin-polarised core-hole run (40 atoms, 36 k-points): 15 min on 16 vCPUs (AMD EPYC).", "r²SCAN single point (5 atoms, 288 k-points): 4 s on 4 vCPUs (AMD EPYC).", "r²SCAN ΔSCF core-level binding energy from a ground state and a spin-polarised core-hole run (40 atoms, 36 k-points): 34 s on 16 vCPUs (AMD EPYC).", "Together these used 4.2 vCPU-hours."]}}